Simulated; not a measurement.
{"formula": "CaEu2(BO3)2", "space_group": "C2/m", "property": "effective masses", "method": {"name": "r²SCAN without spin–orbit coupling or phonons, as the bare bands' conductivity masses, averaged over each edge's carriers at 300 K", "program": "The DFT code and BoltzTraP2 26.3.1", "known_error": "We have no test on magnets or on bands as narrow as its holes', whose masses depend strongly on the functional, and whose real carriers often hop as small polarons."}, "notes": ["A carrier's mass is the harmonic mean over directions.", "The distance to the next band is the least at one k-point, among the states within 0.1 eV of the edge.", "A density-of-states mass is that of one band with both spins which would hold as many carriers.", "Spin–orbit coupling on its heavy atoms can change the masses markedly.", "The moments are held in their order, which a real crystal may have lost at 300 K. Another order, even of nearly the same energy, can halve or double a heavy mass.", "Values are capped at 50 mₑ. A heavier mass is only rough, and the interpolation's noise can make it far too light.", "r²SCAN puts europium's filled 4f states too high, so the holes here may be theirs where a real crystal's aren't.", "Coordinates of k are in the reciprocal axes of the conventional cell.", "The remaining notes are on the crystal's structure and ground state.", "r²SCAN can make the volume of a compound of divalent Eu 5% too small.", "r²SCAN puts europium's filled 4f states too high, so the real gap may be much wider than r²SCAN's.", "r²SCAN can choose the wrong magnetic order, or give one to a crystal that really has none."], "caution": "Some of these results are doubtful; see the notes after them.", "structure": {"cell": {"a": 9.27, "b": 5.271, "c": 6.434, "beta": 119.54}, "sites": [["Ca", "2a", 0, 0, 0], ["Eu", "4i", 0.2048, 0, 0.6818], ["B", "4i", 0.4524, 0, 0.2525], ["O", "4i", 0.2831, 0, 0.1489], ["O", "8j", 0.0409, 0.2747, 0.3017]], "relaxed_in": "r²SCAN", "starting_structure": "a calculated one, made by putting other elements into a structure from the Materials Project or the Crystallography Open Database and relaxing it with the learned potential PET-OMat"}, "values": {"electron_mass_mₑ": 0.75, "electron_masses_by_direction_mₑ": {"at 4° from the normal to the ab plane": 0.6, "at 4° from a": 0.79, "along b": 0.94}, "electron_density_of_states_mass_mₑ": 0.48, "effective_density_of_conduction_states_at_300_K_per_cm3": 8.2e+18, "conduction_bottom_at": "Γ", "distance_to_the_next_conduction_band_of_its_spin_eV": 1.19, "distance_to_the_conduction_bottom_of_the_other_spin_eV": 0.45, "hole_mass_mₑ": 15, "hole_masses_by_direction_mₑ": {"along a": 7.3, "along b": 16, "normal to the ab plane": "over 50"}, "hole_density_of_states_mass_mₑ": 14, "effective_density_of_valence_states_at_300_K_per_cm3": 1.3e+21, "valence_top_at": "zone-boundary point k = (0, 0, 0.5)", "distance_to_the_next_valence_band_of_its_spin_eV": 0.0, "distance_to_the_valence_top_of_the_other_spin_eV": "over 3"}, "ground_state": {"method": "r²SCAN", "program": "dft", "energy_above_hull_meV_per_atom": 18, "magnetic_order": "ferromagnetic"}, "notes_on_the_results": {"notes": ["The valence band comes within 0.02 eV of its top at Γ too.", "Holes, whose edge lies at the zone-boundary point k = (0, 0, 0.5): 7.32 mₑ along a, 16.1 along b and 1100 normal to the ab plane, with a harmonic mean of 15.0. Their band comes within 0.02 eV of that edge at Γ, where the gap counts as direct. Their density-of-states mass, that of one band with both spins which would hold as many carriers as all their valleys do, is 13.6 mₑ. At the edge's own wavevector, the next band of its spin lies 0.01 eV lower. Among the states within 0.1 eV of the edge, that vertical distance falls to zero. The other spin's edge lies about 4.06 eV lower.", "The gap of these bands, 0.20 eV, is well under HSE06's, 2.15, so their edges may be other states than the real ones, or have other shapes.", "The remaining notes are on the crystal's structure and ground state.", "Going by its formulas, the lowest mixture of competing phases holds more trivalent Eu than the crystal does. r²SCAN binds that ion too weakly, and so puts the crystal too low against that mixture."]}, "run_times": {"this_property": ["r²SCAN single point with band energies, 5 runs (11 atoms, 288 k-points, spin-polarised): from 13 s to 34 s (both of those: bands at 320 k-points) on 16 vCPUs, summing to 1.8 min.", "BoltzTraP2, band interpolation and Boltzmann transport (11 atoms, 16 bands, 445 irreducible k-points): 14 s on 4 vCPUs (Intel Xeon).", "Together these used 29 vCPU-minutes."]}}